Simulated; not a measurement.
{"formula": "C7H5F2NO", "space_group": "P2_1/c", "property": "orbital make-up of the electronic states", "method": {"name": "r²SCAN+rVV10, with Löwdin's projections of the states", "program": "our DFT code", "known_error": "In our tests on 61 crystals, our DFT code and VASP agreed within 0.05 eV on a centre and 1 point on a share nine times in ten, but another choice of orbitals often changes a share by 10 to 60% of itself, and typically moves a centre by 0.1 eV, or by 0.3 for an early metal's d and 0.7 for a metal's p."}, "notes": ["Our DFT code projects the states on free atoms' orbitals, made orthogonal by Löwdin's method, and our own script averages over energy, so counts and shares are approximate.", "A shell's centre is the mean energy of the middle 80% of its filled states, over all its element's atoms, and its marks are the means around their 10% and 90% points. Its count includes its share of the bonds, so a formally empty shell has one too.", "What a shell has below the lowest energy that is counted, as in the 2s bands of N, O and F, is left out, so its count can be short.", "Energies are from the valence-band top, and states are counted down to −12 eV. A shell may have gaps between its marks, so its centre is a mean and needn't be a level. Weight in a distant band can pull a mark far out, and the centre too.", "The shares of the highest filled and the lowest empty state are means over any states that are degenerate with them. Those within 0.3 eV can differ, since a flatter band nearby can outweigh that state.", "The rest of the states lies in shells that aren't named, such as most elements' outer s, or in no orbital, as between the atoms.", "The remaining notes are on the crystal's structure and ground state.", "In a crystal of molecules, the gap in r²SCAN+rVV10 was typically 35 to 45% narrower than by G₀W₀ in our tests."], "values": {"filled_shells": {"C 2p": {"electrons_per_atom": 2.6, "centre_eV": -4.78, "lower_mark_eV": -9.5, "upper_mark_eV": -0.4}, "H 1s": {"electrons_per_atom": 0.6, "centre_eV": -6.09, "lower_mark_eV": -9.8, "upper_mark_eV": -3.1}, "O 2p": {"electrons_per_atom": 4.7, "centre_eV": -2.6, "lower_mark_eV": -6.4, "upper_mark_eV": -0.4}, "N 2p": {"electrons_per_atom": 4.1, "centre_eV": -5.06, "lower_mark_eV": -9.3, "upper_mark_eV": -0.6}, "F 2p": {"electrons_per_atom": 5.3, "centre_eV": -5.64, "lower_mark_eV": -9.0, "upper_mark_eV": -2.9}}, "shares_within_0.3_eV_of_the_valence_band_top_percent": {"C 2p": 75, "O 2p": 12, "F 2p": 10, "N 2p": 2, "the rest": 1}, "shares_within_0.3_eV_of_the_conduction_band_bottom_percent": {"C 2p": 78, "O 2p": 8, "N 2p": 7, "F 2p": 2, "the rest": 5}, "shares_of_the_highest_filled_state_percent": {"C 2p": 84, "F 2p": 11, "O 2p": 2, "N 2p": 2, "the rest": 1}, "shares_of_the_lowest_empty_state_percent": {"C 2p": 79, "N 2p": 7, "O 2p": 6, "F 2p": 2, "H 1s": 1, "the rest": 5}}, "structure": {"cell": {"a": 5.128, "b": 12.19, "c": 11.312, "beta": 117.65}, "sites": [["C", "4e", 0.0584, 0.1653, 0.0508], ["C", "4e", 0.1109, 0.2189, 0.5996], ["C", "4e", 0.0885, 0.5406, 0.8841], ["C", "4e", 0.1225, 0.6457, 0.934], ["C", "4e", 0.1923, 0.0047, 0.7042], ["C", "4e", 0.3873, 0.1779, 0.6883], ["C", "4e", 0.4336, 0.0732, 0.7407], ["H", "4e", 0.2227, 0.5772, 0.2452], ["H", "4e", 0.2159, 0.0402, 0.985], ["H", "4e", 0.2774, 0.0127, 0.4152], ["H", "4e", 0.4273, 0.1594, 0.0209], ["H", "4e", 0.3455, 0.5479, 0.6904], ["O", "4e", 0.1541, 0.614, 0.4523], ["N", "4e", 0.2439, 0.121, 0.0121], ["F", "4e", 0.3957, 0.6784, 0.0224], ["F", "4e", 0.3771, 0.7557, 0.2724]], "relaxed_in": "r²SCAN+rVV10", "starting_structure": "a measured one from the Crystallography Open Database"}, "ground_state": {"method": "r²SCAN+rVV10", "program": "our DFT code", "energy_above_hull_meV_per_atom": 283, "magnetic_order": "none"}, "notes_on_the_results": {"notes": ["The remaining notes are on the crystal's structure and ground state.", "Its volume ends 8% smaller than in the measured structure from which it began. The calculation leaves out thermal and zero-point expansion."]}, "run_times": {"this_property": ["Our DFT code, r²SCAN+rVV10 single point with density of states (64 atoms, 45 k-points, 330-point k-mesh for the density of states): 3.9 min on 16 vCPUs (Intel Xeon)."]}}